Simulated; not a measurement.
{"material": "Na on GaN(10-10)", "family": "contacts to nitride semiconductors", "design": {"semiconductor": "GaN", "face": "(10-10)", "contact": "Na"}, "name": "Na on GaN(10-10)", "semiconductor": "GaN", "semiconductor_face": "(10-10)", "contact": "Na", "contact_structure": "bcc", "contact_space_group": "Im-3m", "spin": "none, so any magnetic order is left out", "terminating_element": null, "segregated_element": null, "method": "Periodic cells of alternating semiconductor and contact, each with two interfaces and its own orientation of the contact, which takes the strain. The learned potential PET-MAD chose each cell's endings and arrangement. Our DFT code then relaxed all but the semiconductor's middle in r²SCAN (PAW, 480 eV). A barrier joins r²SCAN's Fermi level to the bulk's HSE06 band edges through the electrostatic potential in that middle, with spin–orbit coupling in the valence edge. It and the interface energy are means of the cell's two interfaces. The interface energy is against the bulk semiconductor and the strained contact, whose strain energy is the learned potential's, at the chemical potentials given, which are in the middle of any range that is left free, and against the pure element for any added atoms. That with no reservoir has each cell at the potentials that favour it least, of those that the two crystals allow. A relaxation has settled once its forces are under 0.12 eV/Å and the next step promises under 0.03 eV, or once they are under 0.35 eV/Å and two steps have gained under 0.03 eV.", "check_against_measurements": {"summary": "This method failed its comparison with measurements on such contacts. Against published electron barriers of 13 contacts on GaN and AlN, it was 1.16 eV off (root mean square), though studies of n-type and p-type layers differ by more than that among themselves. Within one study, the difference between two contacts was 1.00 eV off, which is worse than the 0.42 eV of predicting none. AlGaN₂, BN, most compounds and interface energies are unchecked. That comparison came before the search was made to favour stoichiometric faces, and a rerun of most of its cases was still worse than predicting none. The calculated gaps of GaN and AlN are 3.15 and 5.61 eV, against a measured 3.43 (Liu et al., MRS Proceedings) and 6.02 (Physical Review B 82, 075208, 2010). So these values are this method's, and aren't known to be a real contact's.", "properties": {}}, "notes": ["every interface is clean and at 0 K; the search lets the outer 3 to 4 Å of each crystal mix, which for a reactive metal can take up most or all of the contact, as that may be only 11 Å thick", "the search is short and can miss the lowest arrangement, and the barriers have no image lowering or band bending", "the k-mesh is shifted to leave out the zone's centre, so states at a band's very edge aren't sampled; a negative barrier means that the Fermi level lies in the band, and its size is rough", "VASP supplied the band edges' small steps from the k-mesh to the true extrema, and the spin–orbit shift", "in choosing the cells, any more or less N than a stoichiometric face has was priced at whichever end of the semiconductor's range of chemical potentials favours it least"], "caution": "Some of these results are doubtful; see the notes after them.", "electron_barrier_eV": 0.84, "hole_barrier_eV": 2.31, "hse06_band_gap_eV": 3.15, "interface_energy_J_per_m2": 1.16, "interface_energy_with_no_reservoir_J_per_m2": 1.16, "values_are": "means over the cells", "cells_without_a_result": 0, "barrier_standard_error_eV": 0.16, "barrier_standard_error_is": "from the 0.27 eV by which such a contact's cells usually scatter", "chemical_potentials_against_the_elements_eV": {"Ga": -0.65, "N": -0.65, "Na": 0.0}, "cells": [{"contact_face": "(110)", "contact_strains_percent": [6.8, -1.6], "area_angstrom2": 66.2, "formula": "Ga64N64Na23", "electron_barrier_eV": 0.83, "hole_barrier_eV": 2.33, "interface_energy_J_per_m2": 1.15, "k_mesh": [4, 4, 1], "largest_force_eV_per_angstrom": 0.11, "relaxation_settled": true, "thickest_mixed_layer_angstrom": 0.0, "contact_atoms": 23, "contact_atoms_over_3.6_angstrom_from_the_semiconductors": 13, "structure_from_the_learned_potential": {"lattice_angstrom": [[-6.377, 0.0, 0.0], [-3.188, -10.388, 0.0], [0.012, -4.715, 35.602]], "species": ["Na", "Na", "Na", "Na", "Na", "Na", "Na", "Na", "Na", "Ga", "N", "Ga", "N", "N", "N", "Ga", "Ga", "N", "N", "N", "N", "Ga", "Ga", "Ga", "Ga", "N", "N", "Ga", "Ga", "N", "N", "Ga", "Ga", "N", "N", "N", "N", "Ga", "Ga", "Ga", "Ga", "Ga", "N", "Ga", "N", "Ga", "N", "Ga", "N", "Ga", "N", "Ga", "N", "Ga", "N", "Ga", "N", "Ga", "N", "Ga", "N", "Ga", "N", "Ga", "N", "Ga", "N", "Ga", "N", "Ga", "N", "Ga", "N", "Ga", "N", "Ga", "N", "Ga", "N", "Ga", "N", "Ga", "N", "Ga", "N", "Ga", "N", "Ga", "N", "Ga", "N", "Ga", "N", "Ga", "N", "Ga", "N", "Ga", "N", "Ga", "N", "Ga", "N", "Ga", "N", "Ga", "Ga", "Ga", "Ga", "N", "N", "N", "N", "Ga", "N", "N", "Ga", "Ga", "Ga", "N", "N", "Ga", "Ga", "Ga", "Ga", "N", "N", "N", "N", "Ga", "Ga", "N", "N", "N", "Ga", "N", "Ga", "Na", "Na", "Na", "Na", "Na", "Na", "Na", "Na", "Na", "Na", "Na", "Na", "Na", "Na"], "cartesian_positions_angstrom": [[-4.798, -1.98, -15.294], [-7.951, -8.657, -15.189], [-4.763, -6.002, -15.23], [-1.572, -4.823, -14.102], [-4.767, -10.228, -13.839], [-3.189, -7.441, -12.0], [-6.37, -7.458, -11.996], [-6.397, -2.482, -11.961], [-3.158, -2.488, -11.964], [-7.972, -5.262, -10.214], [-7.971, -7.193, -10.171], [-1.596, -0.078, -10.202], [-4.782, -1.993, -10.156], [-4.783, -7.162, -10.151], [-1.594, -1.999, -10.142], [-4.784, -0.159, -9.808], [-4.785, -5.337, -9.783], [-6.355, -9.756, -9.234], [-3.213, -9.755, -9.234], [-3.161, -4.556, -9.226], [-6.407, -4.555, -9.225], [-6.398, -7.796, -9.209], [-3.166, -7.796, -9.21], [-6.401, -2.598, -9.188], [-3.163, -2.598, -9.188], [-6.38, -7.163, -7.366], [-3.187, -7.163, -7.366], [-6.4, -5.211, -7.323], [-3.167, -5.211, -7.324], [-3.19, -1.966, -7.353], [-6.377, -1.965, -7.353], [-6.398, -0.012, -7.328], [-3.168, -0.013, -7.328], [-4.783, -4.562, -6.457], [-7.972, -9.756, -6.458], [-4.783, -9.742, -6.435], [-1.595, -4.55, -6.431], [-4.782, -7.783, -6.436], [-7.971, -7.797, -6.435], [-4.782, -2.602, -6.431], [-1.594, -2.594, -6.424], [-1.594, -5.198, -4.577], [-7.971, -7.153, -4.607], [-4.782, -5.195, -4.59], [-4.783, -7.15, -4.606], [-7.971, -10.39, -4.591], [-4.783, -1.958, -4.605], [-4.782, -10.387, -4.579], [-1.595, -1.954, -4.601], [-3.188, -7.789, -3.682], [-3.188, -9.746, -3.682], [-6.377, -7.789, -3.682], [-6.377, -9.746, -3.682], [-6.377, -2.595, -3.682], [-6.377, -4.552, -3.682], [-3.188, -2.595, -3.682], [-3.188, -4.552, -3.682], [-6.377, -5.192, -1.841], [-6.377, -7.148, -1.841], [-3.188, -5.192, -1.841], [-3.188, -7.148, -1.841], [-6.377, -10.386, -1.841], [-3.188, -1.955, -1.841], [-3.188, -10.386, -1.841], [-6.377, -1.955, -1.841], [-7.971, -7.789, -0.92], [-7.971, -9.746, -0.92], [-4.783, -7.789, -0.92], [-4.783, -9.746, -0.92], [-4.783, -2.595, -0.92], [-4.783, -4.552, -0.92], [-1.594, -2.595, -0.92], [-1.594, -4.552, -0.92], [-4.783, -5.192, 0.92], [-4.783, -7.148, 0.92], [-1.594, -5.192, 0.92], [-7.971, -7.148, 0.92], [-4.783, -10.386, 0.92], [-1.594, -1.955, 0.92], [-7.971, -10.386, 0.92], [-4.783, -1.955, 0.92], [-6.377, -7.789, 1.841], [-6.377, -9.746, 1.841], [-3.188, -7.789, 1.841], [-3.188, -9.746, 1.841], [-3.188, -2.595, 1.841], [-3.188, -4.552, 1.841], [-6.377, -2.595, 1.841], [-6.377, -4.552, 1.841], [-3.188, -5.192, 3.682], [-3.188, -7.148, 3.682], [-6.377, -5.192, 3.682], [-6.377, -7.148, 3.682], [-3.188, -10.386, 3.682], [-6.377, -1.955, 3.682], [-6.377, -10.386, 3.682], [-3.188, -1.955, 3.682], [-4.782, -7.792, 4.579], [-4.783, -9.748, 4.605], [-7.971, -7.788, 4.591], [-7.971, -9.744, 4.604], [-1.594, -2.598, 4.591], [-1.595, -4.554, 4.607], [-4.782, -2.595, 4.579], [-4.783, -4.55, 4.603], [-4.782, -5.184, 6.429], [-7.971, -5.191, 6.437], [-1.594, 0.0, 6.431], [-4.782, 0.014, 6.432], [-4.782, -7.139, 6.433], [-4.782, -1.944, 6.433], [-1.594, -1.958, 6.458], [-7.971, -7.15, 6.459], [-6.354, -2.603, 7.325], [-6.377, -4.556, 7.362], [-3.189, -4.557, 7.364], [-3.21, -2.604, 7.327], [-3.21, -7.796, 7.327], [-6.355, -7.795, 7.327], [-3.191, -9.748, 7.359], [-6.375, -9.748, 7.36], [-6.35, -5.186, 9.202], [-3.213, -5.189, 9.206], [-0.019, 0.01, 9.196], [-3.168, 0.01, 9.197], [-3.218, -7.145, 9.229], [-6.348, -7.145, 9.23], [-6.35, -1.949, 9.227], [-3.215, -1.948, 9.227], [-7.971, -7.923, 9.798], [-1.594, -2.734, 9.798], [-4.782, -4.577, 10.157], [-7.972, -9.753, 10.145], [-1.594, -4.565, 10.164], [-4.783, -2.651, 10.206], [-4.783, -9.793, 10.168], [-4.783, -7.858, 10.223], [-6.356, -4.952, 11.992], [-3.196, -4.849, 12.001], [-3.186, -10.186, 11.973], [-6.383, -10.168, 11.978], [-4.797, -2.428, 14.006], [-4.747, -7.474, 13.847], [-7.962, -8.832, 15.147], [-1.608, -1.214, 15.214], [-1.577, -5.186, 15.322], [-4.755, -4.843, 16.96], [-7.977, -7.087, 18.624], [-4.78, -8.726, 17.31], [-4.773, -0.768, 17.747], [-1.561, -3.206, 18.321]]}, "structure_relaxed_in_r2scan": {"lattice_angstrom": [[-6.377, 0.0, 0.0], [-3.188, -10.388, 0.0], [0.099, -4.79, 35.281]], "species": ["Na", "Na", "Na", "Na", "Na", "Na", "Na", "Na", "Na", "Ga", "N", "Ga", "N", "N", "N", "Ga", "Ga", "N", "N", "N", "N", "Ga", "Ga", "Ga", "Ga", "N", "N", "Ga", "Ga", "N", "N", "Ga", "Ga", "N", "N", "N", "N", "Ga", "Ga", "Ga", "Ga", "Ga", "N", "Ga", "N", "Ga", "N", "Ga", "N", "Ga", "N", "Ga", "N", "Ga", "N", "Ga", "N", "Ga", "N", "Ga", "N", "Ga", "N", "Ga", "N", "Ga", "N", "Ga", "N", "Ga", "N", "Ga", "N", "Ga", "N", "Ga", "N", "Ga", "N", "Ga", "N", "Ga", "N", "Ga", "N", "Ga", "N", "Ga", "N", "Ga", "N", "Ga", "N", "Ga", "N", "Ga", "N", "Ga", "N", "Ga", "N", "Ga", "N", "Ga", "N", "Ga", "Ga", "Ga", "Ga", "N", "N", "N", "N", "Ga", "N", "N", "Ga", "Ga", "Ga", "N", "N", "Ga", "Ga", "Ga", "Ga", "N", "N", "N", "N", "Ga", "Ga", "N", "N", "N", "Ga", "N", "Ga", "Na", "Na", "Na", "Na", "Na", "Na", "Na", "Na", "Na", "Na", "Na", "Na", "Na", "Na"], "cartesian_positions_angstrom": [[-4.792, -1.959, -15.186], [-8.016, -8.776, -15.076], [-4.764, -5.921, -15.205], [-1.601, -4.844, -13.94], [-4.8, -10.193, -13.721], [-3.202, -7.517, -11.98], [-6.362, -7.512, -11.979], [-6.399, -2.384, -11.954], [-3.168, -2.373, -11.957], [-7.963, -5.242, -10.288], [-7.97, -7.191, -10.159], [-1.595, -0.031, -10.323], [-4.782, -1.974, -10.133], [-4.782, -7.14, -10.121], [-1.593, -1.973, -10.129], [-4.782, -0.132, -9.821], [-4.781, -5.315, -9.792], [-6.348, -9.745, -9.222], [-3.216, -9.744, -9.224], [-3.153, -4.545, -9.223], [-6.406, -4.544, -9.216], [-6.4, -7.786, -9.207], [-3.162, -7.785, -9.208], [-6.41, -2.579, -9.195], [-3.154, -2.58, -9.196], [-6.379, -7.152, -7.349], [-3.185, -7.152, -7.35], [-6.401, -5.202, -7.343], [-3.162, -5.202, -7.345], [-3.188, -1.957, -7.341], [-6.376, -1.956, -7.34], [-6.401, -0.004, -7.351], [-3.163, -0.005, -7.351], [-4.781, -4.558, -6.455], [-7.971, -9.753, -6.454], [-4.782, -9.737, -6.433], [-1.593, -4.546, -6.429], [-4.782, -7.78, -6.439], [-7.97, -7.797, -6.437], [-4.782, -2.596, -6.437], [-1.594, -2.588, -6.43], [-1.594, -5.198, -4.588], [-7.971, -7.151, -4.599], [-4.782, -5.193, -4.601], [-4.782, -7.147, -4.598], [-7.971, -10.39, -4.603], [-4.782, -1.958, -4.597], [-4.783, -10.387, -4.59], [-1.594, -1.953, -4.594], [-3.188, -7.789, -3.682], [-3.188, -9.746, -3.682], [-6.377, -7.789, -3.682], [-6.377, -9.746, -3.682], [-6.377, -2.595, -3.682], [-6.377, -4.552, -3.682], [-3.188, -2.595, -3.682], [-3.188, -4.552, -3.682], [-6.377, -5.192, -1.841], [-6.377, -7.148, -1.841], [-3.188, -5.192, -1.841], [-3.188, -7.148, -1.841], [-6.377, -10.386, -1.841], [-3.188, -1.955, -1.841], [-3.188, -10.386, -1.841], [-6.377, -1.955, -1.841], [-7.971, -7.789, -0.92], [-7.971, -9.746, -0.92], [-4.783, -7.789, -0.92], [-4.783, -9.746, -0.92], [-4.783, -2.595, -0.92], [-4.783, -4.552, -0.92], [-1.594, -2.595, -0.92], [-1.594, -4.552, -0.92], [-4.783, -5.192, 0.92], [-4.783, -7.148, 0.92], [-1.594, -5.192, 0.92], [-7.971, -7.148, 0.92], [-4.783, -10.386, 0.92], [-1.594, -1.955, 0.92], [-7.971, -10.386, 0.92], [-4.783, -1.955, 0.92], [-6.377, -7.789, 1.841], [-6.377, -9.746, 1.841], [-3.188, -7.789, 1.841], [-3.188, -9.746, 1.841], [-3.188, -2.595, 1.841], [-3.188, -4.552, 1.841], [-6.377, -2.595, 1.841], [-6.377, -4.552, 1.841], [-3.188, -5.192, 3.682], [-3.188, -7.148, 3.682], [-6.377, -5.192, 3.682], [-6.377, -7.148, 3.682], [-3.188, -10.386, 3.682], [-6.377, -1.955, 3.682], [-6.377, -10.386, 3.682], [-3.188, -1.955, 3.682], [-4.783, -7.793, 4.59], [-4.783, -9.747, 4.597], [-7.971, -7.789, 4.604], [-7.971, -9.744, 4.597], [-1.595, -2.598, 4.602], [-1.594, -4.554, 4.598], [-4.783, -2.595, 4.589], [-4.783, -4.549, 4.595], [-4.783, -5.185, 6.432], [-7.972, -5.194, 6.438], [-1.595, -0.0, 6.437], [-4.783, 0.017, 6.439], [-4.784, -7.14, 6.431], [-4.783, -1.943, 6.431], [-1.596, -1.959, 6.453], [-7.971, -7.152, 6.457], [-6.354, -2.601, 7.342], [-6.378, -4.552, 7.344], [-3.189, -4.552, 7.346], [-3.215, -2.601, 7.345], [-3.215, -7.793, 7.353], [-6.351, -7.793, 7.354], [-3.192, -9.744, 7.347], [-6.374, -9.745, 7.349], [-6.347, -5.182, 9.2], [-3.22, -5.183, 9.203], [-0.03, 0.022, 9.205], [-3.161, 0.021, 9.208], [-3.223, -7.141, 9.225], [-6.343, -7.141, 9.228], [-6.353, -1.942, 9.214], [-3.219, -1.944, 9.221], [-7.972, -7.906, 9.805], [-1.596, -2.722, 9.809], [-4.784, -4.555, 10.127], [-7.973, -9.737, 10.12], [-1.595, -4.558, 10.137], [-4.791, -2.627, 10.268], [-4.783, -9.79, 10.166], [-4.781, -7.824, 10.352], [-6.354, -4.943, 11.961], [-3.207, -4.887, 11.968], [-3.172, -10.153, 11.976], [-6.392, -10.125, 11.981], [-4.79, -2.395, 13.958], [-4.744, -7.443, 13.744], [-7.924, -8.828, 15.1], [-1.629, -1.255, 15.249], [-1.595, -5.258, 15.231], [-4.764, -4.869, 16.828], [-7.907, -7.111, 18.514], [-4.742, -8.667, 17.097], [-4.745, -0.795, 17.67], [-1.55, -3.302, 18.238]]}}, {"contact_face": "(211)", "contact_strains_percent": [6.8, -5.3], "area_angstrom2": 66.2, "formula": "Ga64N64Na24", "electron_barrier_eV": 0.79, "hole_barrier_eV": 2.36, "interface_energy_J_per_m2": 1.15, "k_mesh": [4, 4, 1], "largest_force_eV_per_angstrom": 0.096, "relaxation_settled": true, "thickest_mixed_layer_angstrom": 0.0, "contact_atoms": 24, "contact_atoms_over_3.6_angstrom_from_the_semiconductors": 13, "structure_from_the_learned_potential": {"lattice_angstrom": [[6.377, 0.0, 0.0], [0.0, 10.388, 0.0], [-3.168, 2.509, 35.59]], "species": ["Na", "Na", "Na", "Na", "Na", "Na", "Ga", "Ga", "N", "N", "N", "N", "Ga", "Ga", "N", "N", "N", "N", "Ga", "Ga", "Ga", "Ga", "N", "N", "Ga", "Ga", "Ga", "Ga", "N", "N", "N", "N", "N", "N", "Ga", "Ga", "Ga", "Ga", "Ga", "N", "Ga", "N", "Ga", "N", "Ga", "N", "Ga", "N", "Ga", "N", "Ga", "N", "Ga", "N", "Ga", "N", "Ga", "N", "Ga", "N", "Ga", "N", "Ga", "N", "Ga", "N", "Ga", "N", "Ga", "N", "Ga", "N", "Ga", "N", "Ga", "N", "Ga", "N", "Ga", "N", "Ga", "N", "Ga", "N", "Ga", "N", "Ga", "N", "Ga", "N", "Ga", "N", "Ga", "N", "Ga", "N", "Ga", "N", "Ga", "N", "Ga", "N", "Ga", "Ga", "Ga", "Ga", "N", "N", "N", "N", "N", "N", "Ga", "Ga", "N", "Ga", "Ga", "N", "Ga", "Ga", "Ga", "Ga", "N", "N", "N", "N", "Ga", "Ga", "N", "N", "N", "N", "Ga", "Ga", "Na", "Na", "Na", "Na", "Na", "Na", "Na", "Na", "Na", "Na", "Na", "Na", "Na", "Na", "Na", "Na", "Na", "Na"], "cartesian_positions_angstrom": [[5.059, 0.262, -13.475], [4.64, 5.426, -14.028], [6.361, 7.8, -11.953], [3.206, 8.015, -11.983], [3.199, 2.867, -11.992], [0.0, 3.039, -11.995], [4.778, 5.131, -10.216], [4.785, 10.305, -10.164], [1.593, 8.386, -10.157], [4.784, 8.386, -10.141], [1.596, 3.219, -10.159], [4.782, 3.201, -10.157], [1.589, 10.234, -9.865], [1.595, 5.043, -9.78], [6.352, 5.83, -9.225], [3.213, 5.826, -9.221], [6.363, 0.629, -9.23], [3.2, 0.628, -9.235], [6.358, 7.79, -9.185], [3.209, 7.784, -9.194], [3.214, 2.589, -9.206], [6.354, 2.588, -9.212], [3.186, 8.419, -7.357], [6.378, 8.421, -7.352], [6.354, 5.174, -7.324], [3.21, 5.176, -7.322], [6.363, 10.373, -7.328], [3.2, 10.372, -7.331], [3.188, 3.223, -7.364], [6.377, 3.222, -7.366], [1.593, 5.824, -6.457], [1.594, 0.633, -6.455], [4.781, 0.64, -6.44], [4.783, 5.837, -6.431], [1.595, 7.784, -6.43], [4.782, 7.795, -6.426], [1.594, 2.592, -6.437], [4.783, 2.597, -6.432], [4.783, -0.001, -4.581], [4.782, 8.434, -4.601], [4.783, 5.191, -4.577], [4.782, 3.238, -4.605], [1.595, -0.003, -4.59], [1.594, 8.429, -4.605], [1.594, 5.19, -4.59], [1.594, 3.235, -4.608], [3.188, 7.792, -3.682], [3.188, 5.836, -3.682], [3.188, 2.599, -3.682], [3.188, 0.642, -3.682], [6.377, 7.792, -3.682], [6.377, 5.836, -3.682], [6.377, 2.599, -3.682], [6.377, 0.642, -3.682], [6.377, 0.002, -1.841], [6.377, 8.433, -1.841], [6.377, 5.196, -1.841], [6.377, 3.239, -1.841], [3.188, 0.002, -1.841], [3.188, 8.433, -1.841], [3.188, 5.196, -1.841], [3.188, 3.239, -1.841], [4.783, 7.792, -0.92], [4.783, 5.836, -0.92], [4.783, 2.599, -0.92], [4.783, 0.642, -0.92], [1.594, 7.792, -0.92], [1.594, 5.836, -0.92], [1.594, 2.599, -0.92], [1.594, 0.642, -0.92], [1.594, 0.002, 0.92], [1.594, 8.433, 0.92], [1.594, 5.196, 0.92], [1.594, 3.239, 0.92], [4.783, 0.002, 0.92], [4.783, 8.433, 0.92], [4.783, 5.196, 0.92], [4.783, 3.239, 0.92], [6.377, 7.792, 1.841], [6.377, 5.836, 1.841], [6.377, 2.599, 1.841], [6.377, 0.642, 1.841], [3.188, 7.792, 1.841], [3.188, 5.836, 1.841], [3.188, 2.599, 1.841], [3.188, 0.642, 1.841], [3.188, 0.002, 3.682], [3.188, 8.433, 3.682], [3.188, 5.196, 3.682], [3.188, 3.239, 3.682], [6.377, 0.002, 3.682], [6.377, 8.433, 3.682], [6.377, 5.196, 3.682], [6.377, 3.239, 3.682], [1.595, 7.791, 4.59], [1.594, 5.835, 4.604], [1.595, 2.595, 4.59], [1.594, 0.64, 4.608], [4.783, 7.793, 4.581], [4.782, 5.839, 4.6], [4.783, 2.596, 4.578], [4.782, 0.643, 4.605], [4.782, 5.205, 6.425], [4.783, 10.396, 6.434], [1.595, 5.194, 6.43], [1.594, 10.392, 6.439], [4.782, 8.44, 6.439], [4.784, 3.248, 6.431], [1.595, 3.234, 6.457], [1.595, 8.433, 6.453], [6.378, 5.836, 7.349], [3.186, 5.833, 7.355], [6.365, 7.788, 7.327], [3.212, 2.588, 7.324], [3.188, 0.636, 7.367], [3.201, 7.786, 7.33], [6.356, 2.588, 7.326], [6.377, 0.636, 7.369], [6.358, 5.204, 9.18], [3.208, 5.198, 9.191], [3.214, 10.393, 9.21], [6.355, 10.392, 9.216], [6.365, 8.434, 9.226], [3.2, 8.433, 9.232], [3.216, 3.242, 9.22], [6.353, 3.246, 9.223], [1.591, 7.651, 9.869], [1.597, 2.461, 9.784], [4.783, 5.803, 10.14], [1.592, 5.801, 10.154], [4.783, 0.616, 10.164], [1.596, 0.636, 10.166], [4.78, 2.55, 10.227], [4.786, 7.723, 10.154], [6.352, 5.185, 11.939], [3.187, 5.434, 11.978], [3.202, 0.297, 12.003], [6.374, 0.449, 12.012], [4.635, 2.867, 14.019], [5.054, 7.986, 13.457], [1.449, 1.157, 15.596], [1.416, 4.71, 15.466], [1.799, 8.137, 14.408], [4.614, 2.812, 17.706], [4.616, 6.194, 16.507], [4.662, 9.917, 16.389], [1.45, 4.593, 19.077], [1.409, 7.978, 17.887], [1.476, 0.881, 19.189], [4.625, 6.125, 20.101], [4.644, 9.691, 20.044], [5.015, 2.739, 21.189]]}, "structure_relaxed_in_r2scan": {"lattice_angstrom": [[6.377, 0.0, 0.0], [0.0, 10.388, 0.0], [-3.134, 2.516, 35.021]], "species": ["Na", "Na", "Na", "Na", "Na", "Na", "Ga", "Ga", "N", "N", "N", "N", "Ga", "Ga", "N", "N", "N", "N", "Ga", "Ga", "Ga", "Ga", "N", "N", "Ga", "Ga", "Ga", "Ga", "N", "N", "N", "N", "N", "N", "Ga", "Ga", "Ga", "Ga", "Ga", "N", "Ga", "N", "Ga", "N", "Ga", "N", "Ga", "N", "Ga", "N", "Ga", "N", "Ga", "N", "Ga", "N", "Ga", "N", "Ga", "N", "Ga", "N", "Ga", "N", "Ga", "N", "Ga", "N", "Ga", "N", "Ga", "N", "Ga", "N", "Ga", "N", "Ga", "N", "Ga", "N", "Ga", "N", "Ga", "N", "Ga", "N", "Ga", "N", "Ga", "N", "Ga", "N", "Ga", "N", "Ga", "N", "Ga", "N", "Ga", "N", "Ga", "N", "Ga", "Ga", "Ga", "Ga", "N", "N", "N", "N", "N", "N", "Ga", "Ga", "N", "Ga", "Ga", "N", "Ga", "Ga", "Ga", "Ga", "N", "N", "N", "N", "Ga", "Ga", "N", "N", "N", "N", "Ga", "Ga", "Na", "Na", "Na", "Na", "Na", "Na", "Na", "Na", "Na", "Na", "Na", "Na", "Na", "Na", "Na", "Na", "Na", "Na"], "cartesian_positions_angstrom": [[5.166, 0.287, -13.361], [4.538, 5.455, -13.868], [6.352, 7.754, -11.94], [3.215, 8.057, -11.983], [3.213, 2.845, -11.985], [0.006, 3.144, -12.001], [4.773, 5.17, -10.305], [4.781, 10.337, -10.227], [1.593, 8.404, -10.14], [4.784, 8.411, -10.12], [1.597, 3.234, -10.14], [4.782, 3.224, -10.139], [1.59, 10.255, -9.874], [1.598, 5.069, -9.812], [6.352, 5.846, -9.223], [3.215, 5.842, -9.214], [6.36, 0.643, -9.218], [3.2, 0.646, -9.22], [6.354, 7.808, -9.187], [3.211, 7.799, -9.198], [3.218, 2.612, -9.207], [6.349, 2.605, -9.22], [3.187, 8.431, -7.342], [6.378, 8.434, -7.337], [6.354, 5.185, -7.35], [3.212, 5.186, -7.344], [6.361, 10.384, -7.344], [3.203, 10.382, -7.346], [3.188, 3.235, -7.347], [6.377, 3.234, -7.354], [1.594, 5.829, -6.453], [1.594, 0.64, -6.449], [4.781, 0.646, -6.435], [4.784, 5.841, -6.432], [1.595, 7.788, -6.434], [4.782, 7.799, -6.431], [1.593, 2.599, -6.441], [4.784, 2.603, -6.438], [4.782, 0.0, -4.59], [4.782, 8.434, -4.594], [4.783, 5.192, -4.589], [4.783, 3.239, -4.598], [1.594, -0.001, -4.6], [1.594, 8.432, -4.596], [1.594, 5.192, -4.602], [1.594, 3.237, -4.599], [3.188, 7.792, -3.682], [3.188, 5.836, -3.682], [3.188, 2.599, -3.682], [3.188, 0.642, -3.682], [6.377, 7.792, -3.682], [6.377, 5.836, -3.682], [6.377, 2.599, -3.682], [6.377, 0.642, -3.682], [6.377, 0.002, -1.841], [6.377, 8.433, -1.841], [6.377, 5.196, -1.841], [6.377, 3.239, -1.841], [3.188, 0.002, -1.841], [3.188, 8.433, -1.841], [3.188, 5.196, -1.841], [3.188, 3.239, -1.841], [4.783, 7.792, -0.92], [4.783, 5.836, -0.92], [4.783, 2.599, -0.92], [4.783, 0.642, -0.92], [1.594, 7.792, -0.92], [1.594, 5.836, -0.92], [1.594, 2.599, -0.92], [1.594, 0.642, -0.92], [1.594, 0.002, 0.92], [1.594, 8.433, 0.92], [1.594, 5.196, 0.92], [1.594, 3.239, 0.92], [4.783, 0.002, 0.92], [4.783, 8.433, 0.92], [4.783, 5.196, 0.92], [4.783, 3.239, 0.92], [6.377, 7.792, 1.841], [6.377, 5.836, 1.841], [6.377, 2.599, 1.841], [6.377, 0.642, 1.841], [3.188, 7.792, 1.841], [3.188, 5.836, 1.841], [3.188, 2.599, 1.841], [3.188, 0.642, 1.841], [3.188, 0.002, 3.682], [3.188, 8.433, 3.682], [3.188, 5.196, 3.682], [3.188, 3.239, 3.682], [6.377, 0.002, 3.682], [6.377, 8.433, 3.682], [6.377, 5.196, 3.682], [6.377, 3.239, 3.682], [1.594, 7.791, 4.603], [1.594, 5.835, 4.598], [1.594, 2.596, 4.604], [1.594, 0.64, 4.601], [4.782, 7.792, 4.592], [4.782, 5.838, 4.596], [4.783, 2.596, 4.59], [4.783, 0.642, 4.6], [4.781, 5.203, 6.435], [4.784, 10.397, 6.442], [1.595, 5.193, 6.438], [1.594, 10.391, 6.445], [4.781, 8.439, 6.438], [4.784, 3.246, 6.435], [1.594, 3.233, 6.457], [1.594, 8.431, 6.454], [6.378, 5.838, 7.342], [3.187, 5.835, 7.349], [6.359, 7.789, 7.348], [3.213, 2.59, 7.349], [3.188, 0.639, 7.356], [3.205, 7.786, 7.351], [6.354, 2.589, 7.354], [6.378, 0.637, 7.362], [6.352, 5.213, 9.193], [3.212, 5.202, 9.207], [3.219, 10.404, 9.218], [6.349, 10.398, 9.231], [6.359, 8.436, 9.224], [3.203, 8.439, 9.226], [3.215, 3.245, 9.22], [6.353, 3.251, 9.228], [1.591, 7.656, 9.86], [1.598, 2.471, 9.813], [4.783, 5.815, 10.131], [1.592, 5.81, 10.148], [4.783, 0.63, 10.149], [1.598, 0.638, 10.154], [4.774, 2.575, 10.314], [4.783, 7.744, 10.247], [6.346, 5.146, 11.947], [3.203, 5.502, 12.002], [3.222, 0.266, 12.006], [6.379, 0.547, 12.028], [4.555, 2.894, 13.98], [5.136, 8.035, 13.418], [1.415, 1.159, 15.492], [1.379, 4.668, 15.412], [1.877, 8.122, 14.414], [4.536, 2.83, 17.536], [4.592, 6.194, 16.274], [4.647, 9.91, 16.255], [1.429, 4.639, 18.886], [1.36, 7.977, 17.693], [1.453, 0.881, 18.944], [4.607, 6.195, 19.714], [4.612, 9.675, 19.714], [5.142, 2.736, 20.809]]}}, {"contact_face": "(211)", "contact_strains_percent": [3.6, -2.4], "area_angstrom2": 66.2, "formula": "Ga64N64Na26", "electron_barrier_eV": 0.9, "hole_barrier_eV": 2.25, "interface_energy_J_per_m2": 1.17, "k_mesh": [4, 4, 1], "largest_force_eV_per_angstrom": 0.1, "relaxation_settled": true, "thickest_mixed_layer_angstrom": 0.0, "contact_atoms": 26, "contact_atoms_over_3.6_angstrom_from_the_semiconductors": 15, "structure_from_the_learned_potential": {"lattice_angstrom": [[3.188, 5.194, 0.0], [-9.565, 5.194, 0.0], [-1.481, 1.493, 36.829]], "species": ["Na", "Na", "Na", "Na", "Na", "Na", "Ga", "Ga", "N", "N", "N", "N", "Ga", "Ga", "N", "N", "N", "N", "Ga", "Ga", "Ga", "Ga", "N", "N", "Ga", "Ga", "Ga", "Ga", "N", "N", "N", "N", "N", "N", "Ga", "Ga", "Ga", "Ga", "Ga", "N", "Ga", "N", "Ga", "N", "Ga", "N", "Ga", "N", "Ga", "N", "Ga", "N", "Ga", "N", "Ga", "N", "Ga", "N", "Ga", "N", "Ga", "N", "Ga", "N", "Ga", "N", "Ga", "N", "Ga", "N", "Ga", "N", "Ga", "N", "Ga", "N", "Ga", "N", "Ga", "N", "Ga", "N", "Ga", "N", "Ga", "N", "Ga", "N", "Ga", "N", "Ga", "N", "Ga", "N", "Ga", "N", "Ga", "N", "Ga", "N", "Ga", "N", "Ga", "Ga", "Ga", "Ga", "N", "N", "N", "N", "N", "Ga", "Ga", "Ga", "N", "Ga", "N", "N", "Ga", "Ga", "Ga", "Ga", "N", "N", "N", "N", "Ga", "Ga", "N", "N", "N", "N", "Ga", "Ga", "Na", "Na", "Na", "Na", "Na", "Na", "Na", "Na", "Na", "Na", "Na", "Na", "Na", "Na", "Na", "Na", "Na", "Na", "Na", "Na"], "cartesian_positions_angstrom": [[-7.383, 5.739, -13.703], [-3.254, 5.039, -13.377], [-0.071, 3.102, -12.097], [-6.335, 8.326, -11.979], [-3.12, 8.14, -11.966], [-3.222, 2.048, -11.85], [-1.63, 5.096, -10.246], [-7.955, 5.129, -10.171], [-1.608, 3.156, -10.184], [1.596, 3.233, -10.166], [-4.773, 8.397, -10.155], [-4.778, 3.215, -10.141], [-4.784, 5.05, -9.814], [1.59, 5.051, -9.767], [-0.046, 5.828, -9.239], [0.034, 0.632, -9.222], [-3.165, 5.82, -9.218], [-6.398, 5.834, -9.213], [-0.02, 2.589, -9.233], [-6.353, 7.788, -9.212], [-3.201, 7.778, -9.198], [-3.174, 2.605, -9.181], [-0.001, 3.223, -7.379], [-6.378, 8.42, -7.366], [-0.031, 5.176, -7.332], [-3.168, 5.182, -7.324], [-6.396, 5.177, -7.32], [-6.351, 10.372, -7.319], [-3.189, 8.419, -7.358], [-3.187, 3.229, -7.348], [1.591, 5.822, -6.462], [-4.783, 5.826, -6.453], [-1.595, 5.84, -6.43], [-7.97, 5.839, -6.428], [-7.974, 7.798, -6.439], [-1.589, 2.589, -6.437], [-4.784, 7.785, -6.434], [-1.595, 7.797, -6.426], [-1.594, 5.19, -4.579], [-1.593, 3.234, -4.608], [1.594, 5.192, -4.591], [1.593, 3.238, -4.608], [-4.782, 5.194, -4.588], [-4.783, 3.241, -4.6], [-7.97, 5.191, -4.577], [-4.784, 8.429, -4.607], [-3.188, 2.599, -3.682], [0.0, 5.836, -3.682], [0.0, 2.599, -3.682], [0.0, 0.642, -3.682], [-3.188, 7.792, -3.682], [-3.188, 5.836, -3.682], [-6.377, 7.792, -3.682], [-6.377, 5.836, -3.682], [0.0, 5.196, -1.841], [0.0, 3.239, -1.841], [0.0, 0.002, -1.841], [-6.377, 8.433, -1.841], [-3.188, 5.196, -1.841], [-3.188, 3.239, -1.841], [-6.377, 5.196, -1.841], [-3.188, 8.433, -1.841], [-1.594, 2.599, -0.92], [1.594, 5.836, -0.92], [1.594, 2.599, -0.92], [-7.971, 5.836, -0.92], [-4.783, 2.599, -0.92], [-1.594, 5.836, -0.92], [-4.783, 7.792, -0.92], [-4.783, 5.836, -0.92], [1.594, 5.196, 0.92], [1.594, 3.239, 0.92], [-7.971, 5.196, 0.92], [-4.783, 8.433, 0.92], [-1.594, 5.196, 0.92], [-1.594, 3.239, 0.92], [-4.783, 5.196, 0.92], [-4.783, 3.239, 0.92], [0.0, 2.599, 1.841], [0.0, 0.642, 1.841], [-6.377, 7.792, 1.841], [-6.377, 5.836, 1.841], [-3.188, 2.599, 1.841], [0.0, 5.836, 1.841], [-3.188, 7.792, 1.841], [-3.188, 5.836, 1.841], [0.0, 0.002, 3.682], [-6.377, 8.433, 3.682], [-6.377, 5.196, 3.682], [-3.188, 8.433, 3.682], [0.0, 5.196, 3.682], [0.0, 3.239, 3.682], [-3.188, 5.196, 3.682], [-3.188, 3.239, 3.682], [1.595, 2.596, 4.578], [-7.97, 5.834, 4.605], [-4.782, 7.792, 4.591], [-4.783, 5.838, 4.606], [-1.594, 2.6, 4.589], [1.593, 5.84, 4.6], [-4.782, 2.596, 4.579], [-1.595, 5.833, 4.608], [1.591, 5.208, 6.427], [-7.964, 5.192, 6.432], [-1.596, 5.194, 6.437], [-4.784, 5.207, 6.437], [1.598, 3.251, 6.427], [-4.781, 3.248, 6.431], [-1.597, 3.235, 6.456], [-4.782, 8.426, 6.46], [0.003, 0.642, 7.34], [0.026, 2.595, 7.318], [-3.163, 7.784, 7.324], [-3.21, 2.588, 7.328], [-0.002, 5.83, 7.364], [-6.402, 7.781, 7.331], [-3.19, 5.832, 7.368], [-6.376, 5.827, 7.374], [-6.353, 10.408, 9.169], [-0.014, 5.191, 9.209], [-3.171, 5.205, 9.212], [-6.396, 5.195, 9.226], [0.034, 3.238, 9.208], [-3.156, 8.431, 9.226], [-3.221, 3.246, 9.232], [-6.41, 8.44, 9.227], [-4.783, 7.657, 9.788], [-1.584, 2.473, 9.792], [1.602, 5.836, 10.131], [-1.593, 5.792, 10.178], [-4.782, 5.833, 10.172], [-7.98, 5.774, 10.176], [-1.603, 7.726, 10.206], [-7.987, 7.72, 10.24], [-6.462, 10.048, 11.839], [0.042, 5.784, 11.974], [-3.18, 5.28, 12.023], [-6.393, 5.644, 12.057], [0.476, 2.664, 13.306], [-4.914, 2.676, 14.161], [-5.172, 8.957, 14.92], [1.403, 5.836, 15.258], [-1.53, 4.147, 16.17], [-4.723, 5.561, 16.31], [-7.907, 7.188, 16.634], [-0.726, 7.225, 18.116], [-4.042, 8.578, 18.184], [2.38, 5.222, 18.398], [-3.197, 5.188, 20.004], [-6.643, 6.477, 19.904], [-0.272, 3.292, 19.792], [-2.666, 8.519, 21.476], [-6.211, 9.464, 21.471], [0.351, 6.542, 21.774]]}, "structure_relaxed_in_r2scan": {"lattice_angstrom": [[3.188, 5.194, 0.0], [-9.565, 5.194, 0.0], [-1.636, 1.45, 36.483]], "species": ["Na", "Na", "Na", "Na", "Na", "Na", "Ga", "Ga", "N", "N", "N", "N", "Ga", "Ga", "N", "N", "N", "N", "Ga", "Ga", "Ga", "Ga", "N", "N", "Ga", "Ga", "Ga", "Ga", "N", "N", "N", "N", "N", "N", "Ga", "Ga", "Ga", "Ga", "Ga", "N", "Ga", "N", "Ga", "N", "Ga", "N", "Ga", "N", "Ga", "N", "Ga", "N", "Ga", "N", "Ga", "N", "Ga", "N", "Ga", "N", "Ga", "N", "Ga", "N", "Ga", "N", "Ga", "N", "Ga", "N", "Ga", "N", "Ga", "N", "Ga", "N", "Ga", "N", "Ga", "N", "Ga", "N", "Ga", "N", "Ga", "N", "Ga", "N", "Ga", "N", "Ga", "N", "Ga", "N", "Ga", "N", "Ga", "N", "Ga", "N", "Ga", "N", "Ga", "Ga", "Ga", "Ga", "N", "N", "N", "N", "N", "Ga", "Ga", "Ga", "N", "Ga", "N", "N", "Ga", "Ga", "Ga", "Ga", "N", "N", "N", "N", "Ga", "Ga", "N", "N", "N", "N", "Ga", "Ga", "Na", "Na", "Na", "Na", "Na", "Na", "Na", "Na", "Na", "Na", "Na", "Na", "Na", "Na", "Na", "Na", "Na", "Na", "Na", "Na"], "cartesian_positions_angstrom": [[-7.412, 5.764, -13.575], [-3.072, 5.016, -13.301], [-0.077, 3.051, -12.074], [-6.336, 8.407, -11.973], [-3.108, 8.18, -11.956], [-3.228, 2.018, -11.813], [-1.65, 5.117, -10.305], [-7.958, 5.165, -10.293], [-1.61, 3.167, -10.162], [1.594, 3.264, -10.132], [-4.774, 8.401, -10.136], [-4.78, 3.245, -10.1], [-4.788, 5.078, -9.806], [1.598, 5.085, -9.781], [-0.05, 5.846, -9.243], [0.042, 0.65, -9.212], [-3.166, 5.834, -9.196], [-6.41, 5.844, -9.208], [-0.02, 2.606, -9.23], [-6.353, 7.801, -9.216], [-3.212, 7.796, -9.195], [-3.173, 2.628, -9.174], [-0.004, 3.238, -7.36], [-6.377, 8.43, -7.35], [-0.032, 5.188, -7.356], [-3.168, 5.191, -7.332], [-6.405, 5.187, -7.341], [-6.347, 10.381, -7.345], [-3.192, 8.43, -7.337], [-3.186, 3.24, -7.326], [1.591, 5.827, -6.46], [-4.788, 5.829, -6.446], [-1.592, 5.845, -6.429], [-7.972, 5.846, -6.427], [-7.973, 7.806, -6.442], [-1.587, 2.591, -6.436], [-4.788, 7.787, -6.434], [-1.598, 7.803, -6.427], [-1.593, 5.191, -4.588], [-1.593, 3.236, -4.597], [1.594, 5.194, -4.604], [1.593, 3.24, -4.598], [-4.784, 5.195, -4.597], [-4.783, 3.241, -4.59], [-7.971, 5.193, -4.588], [-4.784, 8.432, -4.596], [-3.188, 2.599, -3.682], [0.0, 5.836, -3.682], [0.0, 2.599, -3.682], [0.0, 0.642, -3.682], [-3.188, 7.792, -3.682], [-3.188, 5.836, -3.682], [-6.377, 7.792, -3.682], [-6.377, 5.836, -3.682], [0.0, 5.196, -1.841], [0.0, 3.239, -1.841], [0.0, 0.002, -1.841], [-6.377, 8.433, -1.841], [-3.188, 5.196, -1.841], [-3.188, 3.239, -1.841], [-6.377, 5.196, -1.841], [-3.188, 8.433, -1.841], [-1.594, 2.599, -0.92], [1.594, 5.836, -0.92], [1.594, 2.599, -0.92], [-7.971, 5.836, -0.92], [-4.783, 2.599, -0.92], [-1.594, 5.836, -0.92], [-4.783, 7.792, -0.92], [-4.783, 5.836, -0.92], [1.594, 5.196, 0.92], [1.594, 3.239, 0.92], [-7.971, 5.196, 0.92], [-4.783, 8.433, 0.92], [-1.594, 5.196, 0.92], [-1.594, 3.239, 0.92], [-4.783, 5.196, 0.92], [-4.783, 3.239, 0.92], [0.0, 2.599, 1.841], [0.0, 0.642, 1.841], [-6.377, 7.792, 1.841], [-6.377, 5.836, 1.841], [-3.188, 2.599, 1.841], [0.0, 5.836, 1.841], [-3.188, 7.792, 1.841], [-3.188, 5.836, 1.841], [0.0, 0.002, 3.682], [-6.377, 8.433, 3.682], [-6.377, 5.196, 3.682], [-3.188, 8.433, 3.682], [0.0, 5.196, 3.682], [0.0, 3.239, 3.682], [-3.188, 5.196, 3.682], [-3.188, 3.239, 3.682], [1.596, 2.595, 4.589], [-7.969, 5.834, 4.596], [-4.782, 7.792, 4.603], [-4.783, 5.837, 4.597], [-1.595, 2.598, 4.6], [1.594, 5.838, 4.592], [-4.782, 2.596, 4.591], [-1.594, 5.835, 4.597], [1.594, 5.208, 6.432], [-7.961, 5.188, 6.435], [-1.592, 5.19, 6.436], [-4.782, 5.209, 6.44], [1.602, 3.25, 6.428], [-4.779, 3.25, 6.431], [-1.594, 3.232, 6.453], [-4.778, 8.424, 6.458], [0.008, 0.644, 7.327], [0.032, 2.595, 7.337], [-3.156, 7.788, 7.35], [-3.214, 2.59, 7.349], [-0.002, 5.832, 7.349], [-6.4, 7.783, 7.354], [-3.184, 5.836, 7.346], [-6.376, 5.83, 7.36], [-6.344, 10.415, 9.175], [-0.017, 5.193, 9.212], [-3.164, 5.214, 9.202], [-6.393, 5.197, 9.231], [0.045, 3.237, 9.205], [-3.142, 8.43, 9.228], [-3.22, 3.248, 9.224], [-6.404, 8.444, 9.225], [-4.774, 7.671, 9.799], [-1.583, 2.482, 9.784], [1.603, 5.85, 10.098], [-1.592, 5.778, 10.163], [-4.776, 5.846, 10.136], [-7.974, 5.779, 10.16], [-1.596, 7.735, 10.315], [-7.979, 7.738, 10.317], [-6.456, 10.105, 11.848], [0.032, 5.787, 11.969], [-3.202, 5.059, 11.964], [-6.364, 5.694, 12.049], [0.813, 2.729, 13.417], [-5.029, 2.648, 14.033], [-5.2, 9.14, 14.958], [1.428, 6.016, 15.206], [-1.529, 4.261, 16.042], [-4.838, 5.541, 16.214], [-7.947, 7.29, 16.696], [-0.766, 7.29, 17.987], [-4.151, 8.473, 18.172], [2.359, 5.27, 18.312], [-3.241, 5.186, 19.937], [-6.741, 6.356, 19.897], [-0.296, 3.366, 19.639], [-2.672, 8.503, 21.332], [-6.252, 9.351, 21.279], [0.266, 6.548, 21.568]]}}], "notes_on_the_results": {"notes": ["in cells 1 and 2 the thin contact has sheared, changed its structure or lost its order, as most atoms in its middle have left its crystal's sites, and the interface energy includes what that gained"]}, "run_times": ["structure search with the learned potential PET-MAD, 3 runs (151 to 154 atoms): 430 to 704 s each on 16 vCPUs (AMD EPYC, Intel Xeon).", "r²SCAN relaxation in our DFT code, 3 runs (151 to 154 atoms): 209 to 347 s each on 16 vCPUs (AMD EPYC).", "r²SCAN single point in our DFT code (151 atoms): 489 s on 16 vCPUs (AMD EPYC).", "r²SCAN single point in our DFT code, 2 runs (152 to 154 atoms): 141 to 324 s each on 16 vCPUs (AMD EPYC, Intel Xeon)."]}